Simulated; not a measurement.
{"formula": "Sr8Sb5S", "space_group": "I-4", "property": "electric field gradients and quadrupole couplings", "method": {"name": "r²SCAN+rVV10", "program": "dft", "known_error": "In our tests on 74 crystals, 83 quadrupole couplings of various elements lay typically 10% from the measured ones, and within 25% four times in five, though small ones can be far off."}, "notes": ["Spin–orbit coupling is left out, which can move the gradients at and beside Sb. In our tests it moved some heavy elements' by next to nothing, and Bi's in Bi₂Se₃ by over half."], "caution": "Some of these results are doubtful; see the notes after them.", "values": {"sites": null}, "structure": {"cell": {"a": 9.783, "c": 9.93}, "sites": [["Sr", "8g", 0.0659, 0.1913, 0.2981], ["Sr", "8g", 0.0763, 0.323, 0.9426], ["Sb", "2a", 0, 0, 0], ["Sb", "8g", 0.1266, 0.2514, 0.6212], ["S", "2c", 0, 0.5, 0.25]], "relaxed_in": "r²SCAN+rVV10", "starting_structure": "a calculated one from the Alexandria database"}, "ground_state": {"method": "r²SCAN+rVV10", "program": "dft", "energy_above_hull_meV_per_atom": 41, "magnetic_order": "none"}, "notes_on_the_results": {"notes": ["The gradients are for atoms at rest. Vzz is the tensor's principal value of largest size, in 10²¹ V/m², and η its asymmetry. C_Q is the size of eQVzz/h, for ¹²¹Sb, which has spin 5/2 and Q = −543 mb (Stone, IAEA, INDC(NDS)-0833, 2021). A site's number counts its element's sites in the structure's order. None is given as a value, since a gradient at Sb didn't settle.", "The gradient at Sb1 didn't settle, since its Vzz of about +3.14 changes by 0.81 on a coarser mesh of k-points.", "At Sb2, Vzz = +7.53 at 83° to its shortest bond (to Sr) and η = 0.42, so ¹²¹Sb has C_Q = 98.8 MHz and its highest NQR line at 28.7 MHz.", "By Löwdin's projections, Sb2's p orbital along the axis of Vzz holds 1.29 electrons, and the two across it 1.34 each on average. These counts move charge from anions to cations, so they compare only between sites with like neighbours, and to about 0.03 electron. In our tests an imbalance of under 0.2 electron followed the gradient poorly.", "Vzz at other sites: Sr1 +2.95, Sr2 +4.04, S +2.00.", "At another element's site that isn't called unsure, a coarser mesh of k-points may change the gradient by up to a quarter, or by 0.04 × 10²¹ V/m² where it is small.", "The remaining notes are on the crystal's structure and ground state.", "The ground state's Fermi level lies about 0.4 eV below a gap of about 1.5 eV, with 1 hole between them for every 14 atoms."]}, "run_times": {"this_property": ["r²SCAN+rVV10 single point with electric field gradients, 2 runs (14 atoms): 19 s (192 k-points) and 31 s (500 k-points) on 16 vCPUs (AMD EPYC).", "r²SCAN+rVV10 single point (14 atoms, 192 k-points): 23 s on 16 vCPUs (AMD EPYC).", "Together these used 19 vCPU-minutes."]}}